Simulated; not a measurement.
{"formula": "La2Rh4GaP3", "space_group": "P-4m2", "property": "optical response and colour of a metal", "method": {"name": "r²SCAN", "program": "dft", "known_error": "In our tests on 21 metals, its reflectance near 633 nm missed the measured one by 4 percentage points in the median, but by 19 to 28 in copper, TiN and AuAl₂, and in an earlier test by 38 in VN."}, "notes": ["The spectrum is that of independent particles, without local fields or spin–orbit coupling. The free electrons' damping isn't calculated, but taken as 0.1 eV. The transitions between bands are smeared by 0.1 eV, and their lifetimes, which would smooth peaks and dips, are left out.", "A reflectance is a flat surface's at normal incidence, and the colour is that of its mirror reflection in daylight. They and ε are means over polarisations. The film is free-standing and has that mean ε, and the sunlight is AM1.5G. The sphere is far smaller than the wavelength, and a value for a range is a mean over photon energy. The dip is the lowest clear local minimum from 390 to 750 nm, and its place is only rough.", "r²SCAN misplaces the f levels of La, so the transitions from or to them are unreliable.", "The lowest plasmon is taken as the first energy at which ε₁ rises through zero with an ε₂ under 2, or under 5 if that zero is sharp. The strongest peak of energy loss can lie far higher. Over 8 eV ε₁ often grazes zero, so the plasmon can be many eV wide, and another zero could have counted. Its energy hasn't been tested against measurement."], "values": {"unscreened_plasma_energy_of_free_electrons_eV": 3.32, "least_unscreened_plasma_energy_over_polarisations_eV": 1.92, "polarisation_of_plasmon_and_onset": "across c", "lowest_plasmon_eV": 16.25, "interband_onset_eV": null, "reflectance_percent": {"450 nm": 43, "550 nm": 41, "633 nm": 50, "650 nm": 50}, "permittivity_at_633_nm": {"ε1": -0.33, "ε2": 15}, "dip_in_reflectance": {"wavelength_nm": 530, "reflectance_percent": 40}, "interband_ε2": {"0.5 eV": 52, "0.75 eV": 35, "1 eV": 28, "1.25 eV": 25, "1.5 eV": 19, "2 eV": 14, "3 eV": 13, "5 eV": 8.7}, "plasmonic_quality_−ε1/ε2_at_633_nm": 0.02, "colour_CIELAB": {"L*": 72, "a*": 8, "b*": 0, "C*": 8}, "sunlight_absorbed_by_an_opaque_piece_percent": 47, "daylight_through_a_10_nm_film_percent": 35, "width_of_hyperbolic_range_eV": 0.0, "absorption_of_a_small_sphere_in_water_um2_per_um3": {"400 to 700 nm": 17, "700 to 1350 nm": 6.6}, "mean_interband_ε2_from_800_to_2500_nm": 30}, "structure": {"cell": {"a": 4.158, "c": 9.957}, "sites": [["La", "2g", 0, 0.5, 0.253], ["Rh", "1a", 0, 0, 0], ["Rh", "1b", 0.5, 0.5, 0], ["Rh", "2g", 0, 0.5, 0.6296], ["Ga", "1c", 0.5, 0.5, 0.5], ["P", "1d", 0, 0, 0.5], ["P", "2g", 0, 0.5, 0.8673]], "relaxed_in": "r²SCAN", "starting_structure": "a calculated one from the Alexandria database"}, "ground_state": {"method": "r²SCAN", "program": "dft", "energy_above_hull_meV_per_atom": 64, "magnetic_order": "none"}, "notes_on_the_results": {"notes": ["The free electrons' plasma energy is 3.32 eV (3.8 across c and 1.9 along c). The plasmon is given for light polarised across c, where the crystal conducts best. That polarisation's ε₁ first rises through zero at 1.32 eV, but with an ε₂ of 19 that is too damped to count as a plasmon. The lowest zero that is sharp, or has little loss, is the plasmon at 16.25 eV.", "Up to 8 eV, the mean ε₂ of the transitions between bands has a local peak of 14 at 2.8 eV. For light polarised across c, the ε₂ of the transitions between bands is already over 1 at 0.3 eV, the lowest energy that is looked at, so no onset is given. A clear window, in which it stays under 1 just above the plasmon, is looked for only where the plasmon lies under 5 eV.", "At 633 nm, by axis, ε is 0.91 + 15i across c and −2.8 + 15i along c. Depending on the polarisation, it reflects 48% across c and 53% along c, a contrast of 4 points by the unrounded values.", "The absorption of a small sphere of it in water has no strong, clear peak between 0.5 and 5 eV, but rises to 44 μm² per μm³ by 5 eV. The sphere's plasmon needs ε₁ near −3.5 and a small ε₂.", "From 1.32 eV to 2.23 eV, ε₁ is negative for one polarisation and positive for another, and that is the widest of several such stretches. But to count as hyperbolic it has to be larger in size than ε₂ in both, and no such range is 0.05 eV wide. Within that stretch it comes nearest at 2.15 eV, where ε is 1.6 + 12i across c and −1.5 + 11i along c."]}, "run_times": {"this_property": ["r²SCAN single point with independent-particle optics (10 atoms, 384 k-points, 192-point k-mesh for the optics, 157 bands, k·p interpolation between the k-points): 1.9 min on 4 vCPUs (AMD EPYC)."]}}